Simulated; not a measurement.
{"material": "amorphous Be₀.₈Hf₀.₂O₁.₂ on InGaAs₂", "family": "amorphous insulators on silicon, germanium and other cubic channels", "design": {"channel": "InGaAs2", "host": "Be", "guest": "Hf", "share": 0.2, "nitrogen": 0}, "what": "one cell of amorphous Be₀.₈Hf₀.₂O₁.₂", "formula": "Be48Hf12O72", "method": "Quenched from the melt with the learned potential PET-MAD, which also gave the vibrations, and relaxed with its cell in r²SCAN (our DFT code). The gap with vibrations is from one snapshot, so its difference from the gap at rest is noisy. A gap is at Γ. It passes over one filled level for every 20 anions, and up to as many empty ones that are spread over fewer than ten atoms. The optical permittivity is from r²SCAN in VASP.", "check_against_measurements": {"summary": "This method failed its check, against internal photoemission from one group on 12 channels and photoemission from seven groups on silicon. Between channels, a change in the insulator's conduction edge over the channel's valence edge was 0.68 eV off (root mean square), where 0.5 was allowed and predicting no change gives 0.70. A change of insulator was 0.69 eV off for electrons, against 0.64, and 0.87 for holes, against 0.92. Without silica, both were about twice as far off as predicting no change. Against internal photoemission, the conduction edges of insulators other than silica lay 0.5 eV too low on silicon, on average, and 0.5 eV too high on germanium. Barriers for holes were 0.7 eV too high on average, and Al₂O₃'s and HfO₂'s on silicon 0.9 to 2.3 eV too high. Nine of the alloy channels weren't compared, SiGe among them. The channel's gap, which the barrier for electrons subtracts, is unchecked, as are the density, the permittivity and the bonds.", "properties": {}}, "caveats": ["By our own rule, a cell is partly crystallised if its cations' strongest Bragg peak is over half a perfect crystal's. Glassy ones have 0.15 to 0.4 of it, and some lie between.", "The hybrid's gaps of these glasses can miss those of real films by about 2 eV either way. Silica's is 9.9 eV against a measured 8.9 (Afanas'ev and Stesmans, 2000)."], "quench_ps": 15.0, "partly_crystallised": false, "density_g_cm3": 4.811, "optical_permittivity_zz": 3.181, "gap_ev": {"r2scan": 5.197, "hse06": 6.415, "dielectric_dependent_pbe0": 7.84, "dielectric_dependent_pbe0_with_vibrations": 7.342}, "cations": {"Be": {"anions_around": 3.583, "median_bond_angstrom": 1.606}, "Hf": {"anions_around": 6.417, "median_bond_angstrom": 2.103}}, "largest_force_left_ev_angstrom": 0.044, "structure_from_learned_potential": {"lattice_angstrom": [[10.895, 0.0, 0.0], [0.0, 10.895, 0.0], [0.0, 0.0, 10.895]], "sites_fractional": [["Be", 0.8903, 0.9439, 0.0823], ["Be", 0.4481, 0.2568, 0.8198], ["Be", 0.4431, 0.2355, 0.6209], ["O", 0.0964, 0.1587, 0.1282], ["O", 0.731, 0.3412, 0.5348], ["Be", 0.8011, 0.6916, 0.0944], ["Be", 0.7371, 0.7818, 0.3198], ["Be", 0.4749, 0.985, 0.1744], ["Be", 0.3504, 0.3518, 0.9987], ["O", 0.9831, 0.3066, 0.4909], ["O", 0.863, 0.8118, 0.627], ["Be", 0.1104, 0.8761, 0.9304], ["O", 0.7983, 0.4904, 0.8654], ["O", 0.3054, 0.1932, 0.6031], ["O", 0.8192, 0.8266, 0.0551], ["O", 0.419, 0.9142, 0.7101], ["O", 0.3733, 0.0426, 0.0832], ["O", 0.0176, 0.9603, 0.995], ["Be", 0.7821, 0.5858, 0.3844], ["Hf", 0.2626, 0.1398, 0.2129], ["Be", 0.9265, 0.5264, 0.7741], ["O", 0.4777, 0.3143, 0.9478], ["Be", 0.8053, 0.2182, 0.983], ["O", 0.3147, 0.6695, 0.5784], ["O", 0.6522, 0.452, 0.0642], ["Be", 0.9931, 0.4879, 0.3937], ["Hf", 0.296, 0.5939, 0.4137], ["O", 0.6896, 0.4869, 0.3085], ["O", 0.2391, 0.7458, 0.3332], ["Hf", 0.4175, 0.5443, 0.6845], ["O", 0.3211, 0.3042, 0.1342], ["Hf", 0.3994, 0.9856, 0.9042], ["O", 0.3046, 0.4411, 0.5411], ["Be", 0.843, 0.4255, 0.5527], ["Hf", 0.8005, 0.386, 0.1835], ["Hf", 0.6613, 0.8626, 0.9699], ["Be", 0.0543, 0.8643, 0.2451], ["Be", 0.9876, 0.7574, 0.6523], ["O", 0.3618, 0.4359, 0.3277], ["O", 0.3908, 0.362, 0.7261], ["Be", 0.0514, 0.64, 0.8663], ["Be", 0.9201, 0.9527, 0.3598], ["O", 0.4077, 0.8841, 0.2626], ["O", 0.9047, 0.4082, 0.6879], ["Be", 0.138, 0.8857, 0.4838], ["Be", 0.0635, 0.0182, 0.1284], ["O", 0.4216, 0.0989, 0.3287], ["O", 0.684, 0.2338, 0.0713], ["O", 0.0503, 0.7107, 0.1986], ["Be", 0.6686, 0.5465, 0.948], ["Be", 0.5209, 0.1598, 0.4069], ["Be", 0.5983, 0.6846, 0.7668], ["O", 0.1308, 0.2795, 0.9253], ["Be", 0.6955, 0.0944, 0.092], ["Hf", 0.6905, 0.0937, 0.7448], ["Be", 0.9685, 0.0836, 0.6639], ["O", 0.2786, 0.4698, 0.9503], ["Be", 0.1517, 0.4195, 0.9062], ["O", 0.1401, 0.3388, 0.6949], ["O", 0.9482, 0.9563, 0.2113], ["Be", 0.2288, 0.1021, 0.5129], ["O", 0.0928, 0.737, 0.9522], ["O", 0.0946, 0.1081, 0.5964], ["Be", 0.6007, 0.3821, 0.5165], ["O", 0.4322, 0.5373, 0.1283], ["O", 0.8809, 0.5311, 0.4724], ["Be", 0.5036, 0.8012, 0.3409], ["O", 0.0034, 0.0919, 0.8029], ["O", 0.5506, 0.5056, 0.5579], ["Be", 0.5763, 0.6442, 0.5077], ["Be", 0.8082, 0.3645, 0.7934], ["O", 0.8268, 0.0734, 0.025], ["Be", 0.593, 0.3281, 0.0225], ["Be", 0.7901, 0.7963, 0.5124], ["O", 0.5137, 0.8935, 0.4634], ["O", 0.3384, 0.1505, 0.845], ["O", 0.5396, 0.5754, 0.8449], ["Hf", 0.5881, 0.6011, 0.2084], ["O", 0.6966, 0.7643, 0.8135], ["O", 0.2205, 0.9202, 0.8501], ["O", 0.7814, 0.896, 0.405], ["O", 0.0369, 0.8451, 0.3887], ["Be", 0.7687, 0.8566, 0.7262], ["O", 0.6097, 0.99, 0.1226], ["O", 0.4704, 0.8113, 0.9621], ["O", 0.6428, 0.1021, 0.4457], ["O", 0.9118, 0.3226, 0.0304], ["O", 0.8368, 0.1153, 0.6278], ["O", 0.7968, 0.2437, 0.2825], ["Be", 0.9096, 0.4729, 0.9726], ["Be", 0.3906, 0.9604, 0.3976], ["O", 0.9519, 0.4672, 0.2582], ["O", 0.9919, 0.649, 0.7408], ["Be", 0.2713, 0.3386, 0.635], ["Be", 0.0992, 0.7052, 0.3414], ["Be", 0.0551, 0.1758, 0.449], ["O", 0.6602, 0.6688, 0.04], ["O", 0.882, 0.5716, 0.0707], ["O", 0.5382, 0.7117, 0.6405], ["Be", 0.6491, 0.9613, 0.4788], ["Be", 0.0443, 0.2516, 0.0343], ["O", 0.6592, 0.9341, 0.6311], ["O", 0.9521, 0.0821, 0.411], ["O", 0.1745, 0.9409, 0.1956], ["O", 0.1069, 0.8284, 0.6141], ["O", 0.8198, 0.6772, 0.2581], ["Hf", 0.3802, 0.6435, 0.9765], ["O", 0.3107, 0.6648, 0.8042], ["Hf", 0.2719, 0.8117, 0.6948], ["Hf", 0.8086, 0.188, 0.4522], ["O", 0.4799, 0.6558, 0.3779], ["Be", 0.9422, 0.6033, 0.1995], ["Be", 0.9172, 0.0224, 0.8986], ["O", 0.7707, 0.2395, 0.8411], ["O", 0.1094, 0.5731, 0.4034], ["Be", 0.3797, 0.3673, 0.4446], ["O", 0.0323, 0.4995, 0.8944], ["O", 0.2744, 0.7324, 0.0975], ["Be", 0.2806, 0.8289, 0.2183], ["O", 0.7076, 0.6901, 0.4608], ["Be", 0.5262, 0.8648, 0.6182], ["Be", 0.1351, 0.7155, 0.085], ["Be", 0.0199, 0.3461, 0.6222], ["O", 0.8057, 0.958, 0.8282], ["O", 0.2651, 0.959, 0.4844], ["Be", 0.3674, 0.4239, 0.1927], ["O", 0.4919, 0.2846, 0.4825], ["O", 0.6146, 0.7792, 0.2502], ["O", 0.187, 0.1702, 0.3832], ["O", 0.5405, 0.1958, 0.7138], ["O", 0.5805, 0.0161, 0.8809], ["Hf", 0.1688, 0.1705, 0.773]]}, "structure_after_r2scan": {"lattice_angstrom": [[10.891, -0.173, 0.217], [-0.173, 10.792, -0.097], [0.217, -0.097, 10.95]], "sites_fractional": [["Be", 0.8901, 0.9521, 0.0854], ["Be", 0.4525, 0.2553, 0.814], ["Be", 0.446, 0.2341, 0.6182], ["O", 0.0987, 0.1626, 0.1355], ["O", 0.7317, 0.3449, 0.542], ["Be", 0.8005, 0.7073, 0.1082], ["Be", 0.7342, 0.7818, 0.3294], ["Be", 0.4757, 0.9938, 0.1825], ["Be", 0.3597, 0.3458, 0.9926], ["O", 0.9931, 0.317, 0.4857], ["O", 0.862, 0.8043, 0.6309], ["Be", 0.1017, 0.8791, 0.9333], ["O", 0.8161, 0.4895, 0.8743], ["O", 0.3081, 0.1835, 0.6042], ["O", 0.8169, 0.8354, 0.0542], ["O", 0.4102, 0.9078, 0.7096], ["O", 0.377, 0.0411, 0.0842], ["O", 0.0168, 0.9713, 0.9971], ["Be", 0.7767, 0.5858, 0.3892], ["Hf", 0.265, 0.1399, 0.2102], ["Be", 0.9464, 0.5311, 0.7818], ["O", 0.4898, 0.3175, 0.9385], ["Be", 0.8085, 0.2209, 0.9818], ["O", 0.3029, 0.6629, 0.583], ["O", 0.6583, 0.4519, 0.0765], ["Be", 0.9871, 0.48, 0.396], ["Hf", 0.2889, 0.5892, 0.4147], ["O", 0.683, 0.4864, 0.3154], ["O", 0.2381, 0.74, 0.3311], ["Hf", 0.4093, 0.5399, 0.6757], ["O", 0.3273, 0.3023, 0.1275], ["Hf", 0.3962, 0.9833, 0.9066], ["O", 0.3005, 0.4304, 0.5348], ["Be", 0.8394, 0.4369, 0.5638], ["Hf", 0.7947, 0.3799, 0.1902], ["Hf", 0.6585, 0.8623, 0.9704], ["Be", 0.0525, 0.8635, 0.2464], ["Be", 0.9887, 0.7569, 0.6531], ["O", 0.3652, 0.4344, 0.3228], ["O", 0.3938, 0.3558, 0.7174], ["Be", 0.0994, 0.642, 0.8554], ["Be", 0.9207, 0.957, 0.3613], ["O", 0.4084, 0.88, 0.2609], ["O", 0.9117, 0.4148, 0.6879], ["Be", 0.1383, 0.8895, 0.4797], ["Be", 0.0645, 0.02, 0.1322], ["O", 0.4359, 0.0972, 0.315], ["O", 0.6838, 0.2357, 0.0707], ["O", 0.0468, 0.7084, 0.2017], ["Be", 0.7366, 0.5489, 0.992], ["Be", 0.529, 0.1593, 0.4012], ["Be", 0.5794, 0.6897, 0.7633], ["O", 0.1266, 0.2674, 0.9226], ["Be", 0.6967, 0.0969, 0.094], ["Hf", 0.6882, 0.0924, 0.7438], ["Be", 0.9692, 0.0807, 0.6579], ["O", 0.2839, 0.4558, 0.9453], ["Be", 0.1574, 0.4076, 0.9001], ["O", 0.1412, 0.3313, 0.6966], ["O", 0.9479, 0.9549, 0.2134], ["Be", 0.2303, 0.1033, 0.5077], ["O", 0.0782, 0.7418, 0.9581], ["O", 0.0936, 0.1089, 0.5868], ["Be", 0.6034, 0.3841, 0.5098], ["O", 0.4287, 0.5425, 0.1244], ["O", 0.8743, 0.5346, 0.4731], ["Be", 0.5011, 0.8019, 0.341], ["O", 0.0012, 0.0803, 0.7947], ["O", 0.5482, 0.5056, 0.5545], ["Be", 0.5705, 0.6461, 0.5054], ["Be", 0.8171, 0.3666, 0.7963], ["O", 0.8288, 0.0789, 0.0252], ["Be", 0.5991, 0.3304, 0.0182], ["Be", 0.7834, 0.8045, 0.521], ["O", 0.5102, 0.8968, 0.462], ["O", 0.3402, 0.1507, 0.8479], ["O", 0.4984, 0.5877, 0.829], ["Hf", 0.5839, 0.5991, 0.2119], ["O", 0.6865, 0.7577, 0.8125], ["O", 0.2118, 0.928, 0.8491], ["O", 0.782, 0.9012, 0.4105], ["O", 0.0355, 0.8476, 0.3893], ["Be", 0.7676, 0.8491, 0.7321], ["O", 0.6096, 0.99, 0.1224], ["O", 0.4671, 0.8083, 0.9582], ["O", 0.6443, 0.1043, 0.4521], ["O", 0.9168, 0.324, 0.0347], ["O", 0.839, 0.1139, 0.6254], ["O", 0.7855, 0.2359, 0.2855], ["Be", 0.9285, 0.4702, 0.9767], ["Be", 0.3914, 0.9605, 0.392], ["O", 0.9454, 0.4679, 0.2584], ["O", 0.0129, 0.6527, 0.7407], ["Be", 0.2719, 0.3289, 0.6319], ["Be", 0.0978, 0.7007, 0.3405], ["Be", 0.0625, 0.1831, 0.4468], ["O", 0.6659, 0.6699, 0.0467], ["O", 0.8734, 0.5714, 0.0706], ["O", 0.5287, 0.7139, 0.6346], ["Be", 0.6476, 0.9634, 0.4793], ["Be", 0.045, 0.247, 0.0388], ["O", 0.6573, 0.9294, 0.6291], ["O", 0.9564, 0.0917, 0.404], ["O", 0.1744, 0.9425, 0.1952], ["O", 0.1061, 0.8364, 0.6106], ["O", 0.8167, 0.6807, 0.258], ["Hf", 0.372, 0.6367, 0.971], ["O", 0.2581, 0.661, 0.8187], ["Hf", 0.2577, 0.8067, 0.6999], ["Hf", 0.8125, 0.1921, 0.4556], ["O", 0.4753, 0.6557, 0.3814], ["Be", 0.935, 0.6039, 0.2022], ["Be", 0.9139, 0.0212, 0.8979], ["O", 0.7751, 0.2401, 0.842], ["O", 0.1038, 0.5686, 0.4041], ["Be", 0.3799, 0.3608, 0.4363], ["O", 0.0493, 0.4996, 0.8936], ["O", 0.2669, 0.7326, 0.0934], ["Be", 0.2809, 0.8245, 0.2161], ["O", 0.7042, 0.6946, 0.4612], ["Be", 0.5186, 0.864, 0.615], ["Be", 0.128, 0.7185, 0.0827], ["Be", 0.0266, 0.3505, 0.6203], ["O", 0.7984, 0.9556, 0.8315], ["O", 0.2649, 0.9642, 0.4711], ["Be", 0.3662, 0.4254, 0.1875], ["O", 0.4938, 0.2841, 0.4756], ["O", 0.6168, 0.7795, 0.2551], ["O", 0.1992, 0.1803, 0.3835], ["O", 0.5431, 0.1916, 0.7069], ["O", 0.5769, 0.0163, 0.8812], ["Hf", 0.1713, 0.1581, 0.7718]]}, "run_times": ["r²SCAN and HSE06 on the channel's crystal in our DFT code (8 atoms): 279 s on 16 vCPUs (AMD EPYC).", "melt, quench and vibrations of the glass with PET-MAD, 6 runs (132 atoms): 2,787 to 2,950 s each on 4 vCPUs (AMD EPYC).", "r²SCAN relaxation of the glass in our DFT code, 6 runs (132 atoms): 144 to 952 s each on 16 vCPUs (AMD EPYC, Intel Xeon).", "levels of the glass in our DFT code, once with HSE06 and twice with dielectric-dependent PBE0, 6 runs (132 atoms): 293 to 838 s each on 16 vCPUs (AMD EPYC, Intel Xeon).", "melt and quench of the insulator on the channel with PET-MAD, 10 runs (287 atoms): 666 to 1,872 s each on 16 vCPUs (AMD EPYC, Intel Xeon).", "r²SCAN relaxation of the stack in our DFT code, 10 runs (287 atoms): 235 to 512 s each on 16 vCPUs (AMD EPYC, Intel Xeon)."]}